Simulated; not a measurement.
{"material": "amorphous Si₅₃Al₄₇ oxynitride with 24% N", "family": "silicate glasses and oxynitrides", "design": {"base": "Si", "second": "Al", "second_percent": 47, "third": null, "third_percent": 0, "fourth": null, "fourth_percent": 0, "nitrogen": 24}, "nominal_atomic_percent": {"Al": 18.25, "N": 14.68, "O": 46.5, "Si": 20.58}, "method": "One cell of this glass, which learned potentials quenched from the melt and DFT then relaxed. One cell's values scatter about the glass's. Springs kept the hot anions from pairing. So fast a quench leaves more disorder than a real glass has, and the composition may really crystallise or unmix. VASP then calculated the cells in r²SCAN+rVV10 at one k-point, without spin. A cell counts as relaxed if no force is over 0.15 eV/Å. A learned potential proposes how the ions follow a strain or a field, and directions in which it slides are pinned. That can leave one cell's modulus a fifth too high. The moduli are Voigt's averages, an upper bound. Neighbours are counted within 1.32 times the cation's usual distance to its three nearest anions, and their means are over the cations. The mean bond length averages each kind of bond's median. The formation energy is from the elements' crystals and molecules, whose runs had their own cutoff and k-meshes, with no correction. The electrons' responses are plain r²SCAN's. The spectrum is of independent electrons on a finer mesh, with the empty bands raised by HSE06's shift. Tauc's line is fitted where α is 30,000 to 200,000 per cm, and no gap is given where it ends well below the cells' lowest transitions. The index is at 633 nm, from ε∞ in a finite field, with that spectrum's dispersion.", "check_against_measurements": {"summary": "Against measurements on dense films and bulk glasses of oxides and oxynitrides, this method's mean error, and its root-mean-square error in a change, were: density 1% low and 5% (45 cases); Young's modulus 18% low and 21% (29 cases); index 1% high and 3% (34 cases); dielectric constant κ 3% low and 37% (76 cases); Tauc gap 13% low and 23% (31 cases, and 1 with no value). Over amorphous materials of all sorts, they were 1% high and 2% for 50 bond lengths, and 1% high and 13% for 53 coordination numbers. No formation energy or thermal conductivity was compared.", "properties": {"density": {"bar": "met", "least_change_taken_as_resolved": "12%"}, "Young's modulus": {"bar": "missed, with an error in a change of 21% (23% among films), against a bar of 11% and 64% for predicting no change", "least_change_taken_as_resolved": "26%"}, "refractive index": {"bar": "missed, with an error in a change of 4.1% among films, against a bar of 3.5% and 19% for predicting no change", "least_change_taken_as_resolved": "7%"}, "dielectric constant κ": {"bar": "missed, with an error in a change of 37% (45% among films), against a bar of 15% and 90% for predicting no change", "least_change_taken_as_resolved": "45%"}, "Tauc gap": {"bar": "missed, with an error in a change of 23%, against a bar of 9% and 39% for predicting no change", "least_change_taken_as_resolved": "26%"}, "mean bond length": {"bar": "missed, with an error in a change of 2.7% among films, against a bar of 2% and 22% for predicting no change", "least_change_taken_as_resolved": "4%"}, "mean coordination number": {"bar": "missed, with an error in a change of 13% (15% among films), against a bar of 10% and 69% for predicting no change", "least_change_taken_as_resolved": "17%"}}}, "atoms_in_the_cell": {"Al": 18, "N": 14, "O": 46, "Si": 20}, "density_g_per_cm3": 2.908, "youngs_modulus_gpa": 147.819, "mean_coordination": 4.184, "mean_bond_length_angstrom": 1.741, "formation_energy_ev_per_atom": -2.567, "bulk_modulus_gpa": 106.9, "shear_modulus_gpa": 58.218, "failures": [], "structure_from_the_learned_potential": {"cubic_cell_side_angstrom": 10.436, "positions_angstrom": {"Al": [[5.781, 1.166, 5.469], [4.511, 5.112, 1.553], [5.058, 6.453, 8.134], [5.073, 2.488, 1.15], [7.044, 6.173, 0.173], [4.758, 8.081, 0.484], [1.989, 7.173, 9.568], [0.724, 3.627, 3.043], [9.833, 10.098, 2.904], [10.008, 7.166, 1.663], [2.182, 10.204, 10.029], [8.811, 10.364, 5.672], [0.742, 7.93, 6.656], [5.934, 9.584, 7.192], [3.15, 8.862, 7.339], [4.566, 5.691, 4.893], [3.363, 1.187, 7.382], [3.87, 10.188, 2.12]], "N": [[6.343, 0.258, 8.675], [6.64, 8.728, 0.344], [7.977, 6.987, 5.657], [4.384, 2.28, 8.379], [0.639, 3.392, 1.267], [7.278, 2.331, 3.925], [9.288, 1.252, 2.177], [0.701, 0.639, 0.269], [6.15, 4.924, 4.371], [4.636, 2.325, 4.53], [3.741, 1.559, 1.933], [0.907, 5.712, 9.815], [3.377, 10.358, 3.886], [9.652, 1.643, 5.498]], "O": [[2.703, 5.088, 1.317], [1.466, 5.182, 3.67], [9.083, 2.372, 10.204], [7.368, 8.56, 7.97], [2.004, 9.054, 5.93], [9.568, 6.966, 8.077], [8.979, 4.586, 8.936], [7.171, 7.759, 3.019], [1.962, 7.644, 7.868], [3.913, 5.98, 3.148], [4.978, 8.798, 2.231], [4.766, 8.191, 7.399], [7.528, 4.535, 0.642], [7.06, 10.332, 2.739], [5.671, 5.95, 6.455], [8.903, 9.253, 4.219], [2.402, 7.754, 3.785], [2.795, 10.256, 8.395], [0.555, 6.482, 5.776], [6.499, 2.155, 6.691], [0.839, 9.939, 3.752], [9.488, 6.82, 3.269], [2.329, 3.444, 9.595], [7.013, 10.201, 5.814], [8.898, 9.81, 9.612], [8.981, 6.671, 0.235], [3.971, 5.093, 8.319], [9.606, 8.954, 6.651], [3.44, 9.516, 0.564], [9.644, 3.703, 3.814], [3.729, 7.311, 9.73], [3.052, 5.495, 5.682], [6.565, 6.327, 8.971], [0.927, 3.842, 5.91], [6.679, 1.828, 1.177], [6.865, 3.001, 9.064], [5.503, 6.456, 1.04], [4.559, 0.167, 6.478], [1.737, 2.336, 3.975], [1.919, 1.474, 6.469], [0.999, 8.719, 9.946], [9.736, 8.96, 1.509], [4.683, 3.864, 0.099], [5.287, 3.745, 2.38], [8.15, 4.198, 5.897], [1.304, 7.043, 1.694]], "Si": [[3.361, 1.622, 3.614], [10.212, 9.668, 0.075], [7.297, 9.559, 9.444], [1.5, 5.27, 5.397], [3.872, 3.721, 9.095], [7.607, 1.425, 2.422], [7.074, 5.426, 5.687], [8.506, 7.751, 7.116], [6.07, 1.903, 8.223], [2.177, 9.275, 4.291], [9.746, 5.916, 9.356], [8.397, 7.65, 4.086], [10.199, 1.966, 0.863], [8.078, 3.6, 9.897], [5.844, 3.365, 3.86], [1.591, 4.386, 0.255], [0.888, 2.241, 5.55], [6.595, 8.938, 2.067], [8.658, 2.994, 4.859], [2.314, 6.399, 2.805]]}}, "structure_relaxed_by_dft": {"cubic_cell_side_angstrom": 10.416, "positions_angstrom": {"Al": [[5.747, 1.144, 5.44], [4.511, 5.102, 1.558], [5.035, 6.451, 8.136], [5.054, 2.483, 1.137], [7.039, 6.138, 0.179], [4.763, 8.06, 0.488], [2.007, 7.165, 9.541], [0.702, 3.625, 3.043], [9.805, 10.077, 2.893], [10.0, 7.151, 1.658], [2.188, 10.194, 10.019], [8.779, 10.341, 5.666], [0.74, 7.928, 6.653], [5.922, 9.559, 7.176], [3.154, 8.876, 7.297], [4.556, 5.68, 4.893], [3.342, 1.192, 7.371], [3.865, 10.161, 2.117]], "N": [[6.33, 0.263, 8.652], [6.631, 8.725, 0.352], [7.962, 6.972, 5.656], [4.376, 2.285, 8.358], [0.624, 3.401, 1.265], [7.254, 2.321, 3.921], [9.271, 1.257, 2.17], [0.705, 0.639, 0.267], [6.148, 4.922, 4.359], [4.612, 2.328, 4.521], [3.708, 1.552, 1.907], [0.916, 5.706, 9.786], [3.382, 10.345, 3.883], [9.617, 1.633, 5.497]], "O": [[2.702, 5.086, 1.322], [1.458, 5.169, 3.664], [9.073, 2.352, 10.163], [7.349, 8.549, 7.961], [1.99, 9.047, 5.907], [9.56, 6.973, 8.076], [8.968, 4.581, 8.907], [7.16, 7.736, 3.031], [1.975, 7.648, 7.847], [3.919, 5.949, 3.154], [4.974, 8.774, 2.245], [4.759, 8.174, 7.384], [7.537, 4.508, 0.648], [7.068, 10.305, 2.741], [5.656, 5.935, 6.455], [8.902, 9.224, 4.22], [2.426, 7.732, 3.782], [2.785, 10.245, 8.383], [0.54, 6.483, 5.767], [6.48, 2.138, 6.654], [0.854, 9.914, 3.695], [9.478, 6.791, 3.259], [2.321, 3.431, 9.583], [6.978, 10.167, 5.789], [8.89, 9.79, 9.579], [8.959, 6.652, 0.242], [3.942, 5.094, 8.295], [9.586, 8.947, 6.645], [3.448, 9.484, 0.558], [9.606, 3.697, 3.817], [3.753, 7.277, 9.708], [3.041, 5.483, 5.677], [6.555, 6.316, 8.962], [0.909, 3.838, 5.901], [6.657, 1.814, 1.171], [6.852, 3.008, 9.026], [5.513, 6.443, 1.053], [4.528, 0.154, 6.474], [1.714, 2.331, 3.961], [1.912, 1.48, 6.454], [1.01, 8.697, 9.93], [9.709, 8.941, 1.499], [4.673, 3.869, 0.095], [5.275, 3.73, 2.374], [8.124, 4.182, 5.912], [1.314, 7.045, 1.693]], "Si": [[3.346, 1.627, 3.594], [10.2, 9.649, 0.069], [7.283, 9.552, 9.431], [1.486, 5.267, 5.389], [3.861, 3.719, 9.072], [7.591, 1.426, 2.418], [7.056, 5.413, 5.687], [8.486, 7.738, 7.113], [6.056, 1.903, 8.192], [2.182, 9.258, 4.271], [9.734, 5.908, 9.34], [8.394, 7.621, 4.088], [10.184, 1.963, 0.856], [8.072, 3.584, 9.864], [5.829, 3.364, 3.858], [1.586, 4.384, 0.256], [0.868, 2.235, 5.542], [6.59, 8.914, 2.073], [8.625, 2.981, 4.865], [2.321, 6.379, 2.799]]}}, "run_times": ["melt and quench on the learned potential PET-MAD-S 1.6 (with VASP's single points, to correct its pressure), 6 runs (98 to 103 atoms): 4,310 to 7,438 s each on 4 vCPUs (AMD EPYC, Intel Xeon).", "r²SCAN+rVV10 relaxation in VASP, 6 runs (98 to 103 atoms): 182 to 308 s each on 16 vCPUs (AMD EPYC, Intel Xeon).", "r²SCAN response to a field in VASP, 4 runs (98 to 103 atoms): 466 to 1,473 s each on 16 vCPUs (AMD EPYC, Intel Xeon).", "r²SCAN+rVV10 force constants in VASP, 4 runs (98 to 103 atoms): 298 to 480 s each on 16 vCPUs (AMD EPYC).", "r²SCAN+rVV10 elastic constants in VASP, 6 runs (98 to 103 atoms): 501 to 585 s each on 16 vCPUs (AMD EPYC, Intel Xeon).", "HSE06 levels in VASP, 4 runs (98 to 103 atoms): 69 to 133 s each on 16 vCPUs (AMD EPYC, Intel Xeon).", "r²SCAN optical spectrum in VASP, 4 runs (98 to 103 atoms): 308 to 698 s each on 16 vCPUs (AMD EPYC, Intel Xeon)."]}